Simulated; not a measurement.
{"formula": "Pd7ZnP2", "space_group": "I4/mmm", "property": "optical response and colour of a metal", "method": {"name": "r²SCAN", "program": "dft", "known_error": "In our tests on 21 metals, its reflectance near 633 nm missed the measured one by 4 percentage points in the median, but by 19 to 28 in copper, TiN and AuAl₂, and in an earlier test by 38 in VN."}, "notes": ["The spectrum is that of independent particles, without local fields or spin–orbit coupling. The free electrons' damping isn't calculated, but taken as 0.1 eV. The transitions between bands are smeared by 0.1 eV, and their lifetimes, which would smooth peaks and dips, are left out.", "A reflectance is a flat surface's at normal incidence, and the colour is that of its mirror reflection in daylight. They and ε are means over polarisations. The film is free-standing and has that mean ε, and the sunlight is AM1.5G. The sphere is far smaller than the wavelength, and a value for a range is a mean over photon energy.", "The lowest plasmon is taken as the first energy at which ε₁ rises through zero with an ε₂ under 2, or under 5 if that zero is sharp. The strongest peak of energy loss can lie far higher. Over 8 eV ε₁ often grazes zero, so the plasmon can be many eV wide, and another zero could have counted. Its energy hasn't been tested against measurement."], "values": {"unscreened_plasma_energy_of_free_electrons_eV": 4.68, "least_unscreened_plasma_energy_over_polarisations_eV": 4.46, "polarisation_of_plasmon_and_onset": "along c", "lowest_plasmon_eV": 16.42, "interband_onset_eV": null, "reflectance_percent": {"450 nm": 50, "550 nm": 55, "633 nm": 61, "650 nm": 62}, "permittivity_at_633_nm": {"ε1": -7.1, "ε2": 19}, "interband_ε2": {"0.5 eV": 52, "0.75 eV": 25, "1 eV": 30, "1.25 eV": 30, "1.5 eV": 28, "2 eV": 18, "3 eV": 12, "5 eV": 5.9}, "plasmonic_quality_−ε1/ε2_at_633_nm": 0.37, "colour_CIELAB": {"L*": 79, "a*": 3, "b*": 5, "C*": 6}, "sunlight_absorbed_by_an_opaque_piece_percent": 40, "daylight_through_a_10_nm_film_percent": 28, "width_of_hyperbolic_range_eV": 0.0, "absorption_of_a_small_sphere_in_water_um2_per_um3": {"400 to 700 nm": 18, "700 to 1350 nm": 4.8}, "mean_interband_ε2_from_800_to_2500_nm": 31}, "structure": {"cell": {"a": 3.931, "c": 19.288}, "sites": [["Pd", "2a", 0, 0, 0], ["Pd", "4d", 0, 0.5, 0.25], ["Pd", "8g", 0, 0.5, 0.1024], ["Zn", "2b", 0, 0, 0.5], ["P", "4e", 0, 0, 0.1698]], "relaxed_in": "r²SCAN", "starting_structure": "a calculated one from the Alexandria database"}, "ground_state": {"method": "r²SCAN", "program": "dft", "energy_above_hull_meV_per_atom": 28, "magnetic_order": "none"}, "notes_on_the_results": {"notes": ["The free electrons' plasma energy is 4.68 eV (4.5 across c and 5.1 along c). The plasmon is given for light polarised along c, where the crystal conducts best. That polarisation's ε₁ first rises through zero at 0.87 eV, but with an ε₂ of 17 that is too damped to count as a plasmon. The lowest zero that is sharp, or has little loss, is the plasmon at 16.42 eV.", "Up to 8 eV, the mean ε₂ of the transitions between bands has a local peak of 31 at 1.2 eV. For light polarised along c, the ε₂ of the transitions between bands is already over 1 at 0.3 eV, the lowest energy that is looked at, so no onset is given. A clear window, in which it stays under 1 just above the plasmon, is looked for only where the plasmon lies under 5 eV.", "At 633 nm, depending on the polarisation, it reflects 60% across c and 63% along c, a contrast of 3 points.", "The absorption of a small sphere of it in water has no strong, clear peak between 0.5 and 5 eV, but rises to 72 μm² per μm³ by 5 eV. The sphere's plasmon needs ε₁ near −3.5 and a small ε₂.", "From 5.87 eV to 6.56 eV, ε₁ is negative for one polarisation and positive for another, and that is the widest of several such stretches. But to count as hyperbolic it has to be larger in size than ε₂ in both, and no such range is 0.05 eV wide. Within that stretch it comes nearest at 6.40 eV, where ε is 0.55 + 4.1i across c and −0.28 + 4.4i along c."]}, "run_times": {"this_property": ["r²SCAN single point with independent-particle optics (10 atoms, 512 k-points, 157 bands, k·p interpolation between the k-points): 2.2 min on 4 vCPUs (AMD EPYC)."]}}